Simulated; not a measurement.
{"formula": "BaMoF6", "space_group": "R-3", "property": "magnetic ground state among collinear orders", "method": {"name": "r²SCAN+U (U = 2.7 eV on Mo)", "program": "dft", "known_error": "On oxides and halides with a U in our tests, it told rightly whether a magnet has a net moment or is an antiferromagnet in 158 of 184, missed measured ordered moments by 0.3 μB on average, and gave an order to 10 of 11 that really have none. Its competing phases and elements may have used any of our builds. Put on one zero, their energies agreed within 0.13 meV per atom in nine of ten, but about one magnetic run in fifty ended in another state."}, "notes": ["The moments are spins alone, and a site's is that within a sphere whose radius is about 0.4 of its atom's shortest bond. That holds only a third to three quarters of a 4d or 5d ion's spin.", "The gap in r²SCAN+U may be too narrow, but a U on Mo or W can also open a gap in a crystal that is really a metal."], "caution": "Some of these results are doubtful; see the notes after them.", "structure": {"cell": {"a": 5.494, "c": 16.28}, "sites": [["Ba", "3a", 0, 0, 0], ["Mo", "3b", 0, 0, 0.5], ["F", "18f", -0.0393, 0.2625, 0.5733]], "relaxed_in": "r²SCAN+U (U = 2.7 eV on Mo)", "starting_structure": "a guess, made by putting other elements into another crystal's structure, and relaxing or resizing it with learned potentials"}, "values": {"magnetic_order": "ferromagnetic", "kind_of_order_is_decided_in_this_method": false, "net_moment_μB_per_formula_unit": 2.0, "magnetisation_T": 0.16, "site_moments_μB": {"Mo": 1.12}, "list_of_orders": [{"order": "parallel spins", "energy_meV_per_magnetic_atom": 0}, {"order": "spins opposed in none of the Mo–Mo pairs at 5.49 Å and all at 6.29 Å", "energy_meV_per_magnetic_atom": 0.1}, {"order": "spins opposed in 2/3 of the Mo–Mo pairs at 5.49 Å and 1/3 at 6.29 Å", "energy_meV_per_magnetic_atom": 0.1}, {"order": "spins opposed in 2/3 of the Mo–Mo pairs at 5.49 Å and 2/3 at 6.29 Å", "energy_meV_per_magnetic_atom": 0.1}]}, "ground_state": {"method": "r²SCAN+U", "program": "dft", "energy_above_hull_meV_per_atom": 66}, "notes_on_the_results": {"notes": ["By their coarse meshes of k-points, the list's energies can be several meV off.", "The lowest orders that were compared lie within 1 meV per magnetic atom of each other, so in this method the crystal would order only below about 10 K, if at all, unless other pairs of spins couple more strongly.", "In a separate calculation of its elastic constants at 0 K, a strain lowered the structure's energy, so it came out mechanically unstable. These values are for it undistorted.", "The crystal lies 66 meV per atom above another structure of this formula, one built by analogy with a form of BaCrF₆, in space group P-1.", "The magnetic order is undecided, since the lowest states are too close to rank with confidence. One of them has opposed spins and no net moment, and the values are for another.", "This is the lowest state found from nine collinear starts. The list's distances and energies, per Mo, are from rougher runs with fewer k-points, on the structure relaxed from parallel spins. With the full k-points, and relaxed only where that promised a gain, the best other state lies 0.1 meV per Mo higher. The gap depends on the order: in r²SCAN+U and on the same k-points, another state, with opposed spins and no net moment, has a gap that is 0.11 eV wider. The list leaves out the state without moments, which lies at +2148.", "The electrons with a U may settle in several states, and this is the lowest that a search found in this cell."]}}